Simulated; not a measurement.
{"material": "P4₁2₁2 Ti₅Si₄(100) on Fm-3m LaH₂(111)", "family": "joints between two conductors", "design": {"substrate": "LaH2", "film": "Ti5Si4", "fit": 1}, "method": "One abrupt interface between two stoichiometric slabs in vacuum, at 0 K, with the film strained to the substrate. Indices are on the axes of each space group's standard setting. Each crystal was relaxed beforehand in r²SCAN+rVV10 in VASP. The learned potential PET-MAD ranked its faces and endings, and with D3 chose the arrangement, and but for magnetic metals and some other magnets set the film's thinning and inner displacements and each slab's far face, which DFT holds as they are. r²SCAN+rVV10 in our DFT code (PAW, 480 eV, dipole correction) relaxed up to 6 Å on each side of the interface, and the same atoms of each slab alone, for up to three pairs of endings. The values are those of the pair with the highest work of separation less the cost of its two cuts, which is the potential's less what the bare slabs gain in DFT.", "check_against_measurements": {"summary": "The works were compared with published values for 30 pairs. The 6 pairs of solid elements, whose values rest on estimated surface energies, were 0.27 J/m² off (root mean square), but the 24 of a metal on a carbide, nitride or boride, mostly measured as liquid drops and then raised by 28% (the median by which the solid metals' calculated surface energies exceed their liquids' measured surface tensions), were 1.3 J/m² too high on average, and their differences hardly beat predicting none (1.15 against 1.26 J/m²). The work functions of 41 faces, nearly all of elements, were 0.31 eV off, and 0.11 eV too low on average. Works between other compounds, and the distance, are unchecked. About a fifth of the library was added after this comparison: most of its magnets, ordered alloys and semimetals, every crystal of over 24 atoms, and those with Pr, Nd or a noble gas.", "properties": {"work of separation": {"bar": "missed, with an error in a change of 1.18 J/m², against a bar of 0.45 and 1.44 for predicting no change", "least_change_taken_as_resolved": "1.45 J/m²"}, "contact potential": {"bar": "missed, with an error in a change of 0.41 eV, against a bar of 0.30 and 0.82 for predicting no change", "least_change_taken_as_resolved": "0.45 eV"}}}, "warnings": ["Only those faces of Ti₅Si₄ that have small cells were tried, so it may have one of lower energy.", "Nothing tests how far the two crystals would react in time, or whether this interface could be grown. Other faces, endings or oxygen contents can give very different values."], "caution": "Some of these results are doubtful; see the notes after them.", "substrate": {"formula": "LaH2", "space_group": "Fm-3m", "lattice_lengths_A": [5.651, 5.651, 5.651], "face": "(111)", "cells_in_the_ending": 1, "outer_planes_before_relaxing": "H, La at 0.8 Å, H at 1.6 Å", "on_the_relaxed_bare_face": "each element's outermost atom lies at a depth of 0.0 Å for H and 0.9 Å for La", "bare_work_function_eV": 2.57}, "film": {"formula": "Ti5Si4", "space_group": "P4_12_12", "lattice_lengths_A": [6.679, 6.679, 12.144], "face": "(100)", "cells_in_the_ending": 1, "outer_planes_before_relaxing": "Ti₂Si, Ti₂Si at 0.4 Å, Ti₃Si at 1.3 Å, Si₂ at 1.7 Å", "on_the_relaxed_bare_face": "each element's outermost atom lies at a depth of 0.0 Å for Si and 0.4 Å for Ti", "note": "The lattice lengths are the unstrained crystal's, and the bare levels the strained film's.", "bare_work_function_eV": 3.91}, "fit": "1 cell of Ti₅Si₄(100) on 6 of LaH₂(111), with [010] along [1-21], in 83.0 Å² and 144 atoms; the film is strained by +3.6% and −1.3% in the plane and −0.7% along its normal", "values": {"work_of_separation_J_per_m2": 2.22, "shortest_distance_across_A": 1.89, "contact_potential_eV": 1.34}, "standard_errors": {"work_of_separation_J_per_m2": 0.04, "contact_potential_eV": 0.03, "shortest_distance_across_A": 0.01}, "definitions": {"work_of_separation_J_per_m2": "The energy to part the interface into two relaxed slabs, with the film still strained.", "shortest_distance_across_A": "The shortest distance between an atom of the substrate and one of the film.", "contact_potential_eV": "The film's work function less the substrate's, on the bare faces that join.", "standard_errors": "Rough allowances for tied endings, a field in a slab, charge in r²SCAN's bands or a semimetal's gap on the k-mesh. They aren't statistical, and leave out the method's own error."}, "search": ["the learned potential PET-MAD, with D3's dispersion, relaxed 48 placings of 3 pairs of endings, and has a work of separation of 2.29 J/m² for this one", "LaH₂ ends, before relaxing and in one cell of its face, in H, La at 0.8 Å, H at 1.6 Å", "Ti₅Si₄ ends, before relaxing and in one cell of its face, in Ti₂Si, Ti₂Si at 0.4 Å, Ti₃Si at 1.3 Å, Si₂ at 1.7 Å", "Ti₅Si₄ is chiral, and the search may have laid it in either hand"], "other_endings": ["in the same DFT with Ti₅Si₄ ending in Ti₃Si, Si₂ at 0.4 Å, TiSi₂ at 1.1 Å, Ti₂Si at 1.4 Å, which ranks 0.07 J/m² behind: contact potential +1.28 eV and work of separation 2.14 J/m², with a bare work function of 3.85 eV for Ti₅Si₄ and Ti–H nearest across (its joined cell's furthest atom, of H, moved 1.95 Å; less sure, for a rearranged joined cell)", "in the same DFT with Ti₅Si₄ ending in Si, Ti₂ at 0.3 Å, Ti₃Si at 1.3 Å, Si₂ at 1.7 Å (the cut goes through a plane of Ti₄Si, and leaves it partly filled, with Ti₂), which ranks 0.35 J/m² behind: contact potential +1.67 eV and work of separation 1.73 J/m², with a bare work function of 4.24 eV for Ti₅Si₄ and Ti–H nearest across (its joined cell's furthest atom, of H, moved 2.17 Å; less sure, for a rearranged joined cell)", "another pair of endings ties with the first, in this ranking or in the potential's alone, so its values could have come first"], "bonding": "shortest distance across 1.89 Å (Ti–H, the film's atom first); contacts within 1.17 times their covalent radii and 0.7 Å of both atoms' shortest: Ti–H 4.8 per nm² at 1.89–1.95 Å, Si–La 9.6 per nm² at 2.96–3.56 Å, Ti–La 3.6 per nm² at 3.70–3.74 Å", "structure": {"cell_A": [[0.0, 6.921, 0.0], [-11.987, 0.0, 0.0], [0.0, 0.0, 38.4]], "symbols": "H La H H La H H La H H La H H La H H La H H La H H La H H La H H La H H La H H La H H La H H La H H La H H La H H La H H La H H La H H La H H La H H La H H La H H La H Si Ti Ti Ti Si Si Si Si Ti Ti Ti Si Si Ti Ti Ti Ti Si Si Ti Ti Ti Si Si Si Si Ti Ti Ti Si Si Ti Ti Ti Ti Si Si Ti Ti Ti Si Si Si Si Ti Ti Ti Si Si Ti Ti Ti Ti Si Si Ti Ti Ti Si Si Si Si Ti Ti Ti Si Si Ti Ti Ti Ti Si", "substrate_atoms": 72, "positions_from_the_learned_potential_A": [[-8.0, 2.31, 6.65], [-7.99, 6.92, 7.54], [-6.0, 1.15, 8.26], [-7.99, 0.0, 9.88], [-5.99, 1.15, 10.73], [-7.99, 2.31, 11.55], [-5.99, 1.15, 13.18], [-8.0, 2.27, 14.0], [-8.0, 6.91, 14.89], [-7.99, 2.11, 16.5], [-7.96, 6.75, 17.56], [-6.01, 1.33, 18.09], [-9.99, 5.77, 6.65], [-9.99, 3.46, 7.54], [-8.0, 4.61, 8.26], [-9.99, 3.46, 9.88], [-7.99, 4.61, 10.73], [-9.99, 5.77, 11.55], [-7.99, 4.61, 13.18], [-9.96, 5.73, 14.01], [-9.98, 3.42, 14.87], [-10.03, 5.7, 16.47], [-9.86, 3.35, 17.45], [-8.03, 4.59, 16.45], [-4.0, 2.31, 6.65], [-4.0, 6.92, 7.54], [-2.01, 1.15, 8.26], [-4.0, 0.0, 9.88], [-2.0, 1.15, 10.73], [-4.0, 2.31, 11.55], [-2.0, 1.15, 13.18], [-3.97, 2.29, 13.98], [-4.04, 0.01, 14.83], [-4.06, 2.41, 16.37], [-3.89, 0.25, 17.46], [-1.99, 1.23, 15.91], [-6.0, 5.77, 6.65], [-5.99, 3.46, 7.54], [-4.01, 4.61, 8.26], [-5.99, 3.46, 9.88], [-3.99, 4.61, 10.73], [-5.99, 5.77, 11.55], [-4.0, 4.61, 13.18], [-5.99, 5.79, 13.98], [-5.99, 3.46, 14.63], [-5.89, 5.94, 16.46], [-6.0, 3.53, 17.04], [-4.07, 4.77, 17.79], [-0.0, 2.31, 6.65], [-0.0, 6.92, 7.54], [-10.0, 1.15, 8.26], [-0.0, 0.0, 9.88], [-9.99, 1.15, 10.73], [-11.99, 2.31, 11.55], [-9.99, 1.15, 13.18], [-0.0, 2.31, 14.0], [-11.96, 6.9, 14.64], [-11.85, 2.33, 16.4], [-0.1, 6.82, 17.03], [-10.14, 0.95, 17.91], [-2.0, 5.77, 6.65], [-2.0, 3.46, 7.54], [-0.01, 4.61, 8.26], [-2.0, 3.46, 9.88], [-11.98, 4.61, 10.73], [-2.0, 5.77, 11.55], [0.0, 4.61, 13.18], [-2.02, 5.8, 13.97], [-2.0, 3.52, 14.7], [-2.14, 5.76, 16.38], [-2.05, 3.54, 17.16], [-11.96, 4.46, 17.93], [-2.54, 5.04, 31.75], [-8.0, 6.15, 31.75], [-9.15, 3.06, 31.34], [-3.35, 0.57, 31.59], [-4.09, 3.28, 31.52], [-10.38, 5.48, 31.32], [-11.49, 1.69, 30.83], [-5.62, 6.48, 30.9], [-6.46, 4.03, 30.66], [-0.87, 6.28, 30.32], [-1.8, 2.84, 30.52], [-7.4, 1.35, 30.49], [-8.65, 4.96, 29.69], [-4.95, 1.8, 29.61], [-3.82, 5.29, 29.38], [-9.78, 0.45, 29.38], [-10.96, 3.83, 29.45], [-2.65, 0.82, 29.18], [-1.37, 4.26, 28.53], [-7.87, 2.86, 28.52], [-6.77, 6.24, 28.44], [-0.41, 1.63, 28.32], [-11.64, 5.95, 28.1], [-5.47, 3.77, 28.14], [-4.37, 0.37, 27.55], [-10.16, 2.52, 27.46], [-9.4, 5.1, 27.25], [-3.03, 2.79, 27.2], [-1.97, 6.34, 27.14], [-8.44, 0.82, 27.09], [-7.15, 4.22, 26.46], [-10.86, 0.4, 26.19], [-0.02, 3.9, 26.18], [-6.03, 1.77, 26.16], [-4.84, 5.28, 26.15], [-1.17, 1.45, 25.87], [-2.46, 4.86, 25.22], [-7.94, 6.26, 25.18], [-9.0, 2.89, 25.14], [-3.41, 0.57, 25.03], [-4.18, 3.15, 24.86], [-10.34, 5.33, 24.8], [-11.44, 1.88, 24.22], [-5.64, 6.61, 24.19], [-6.4, 4.04, 24.01], [-0.79, 6.36, 23.91], [-1.87, 2.78, 23.84], [-7.35, 1.41, 23.8], [-8.64, 4.94, 23.14], [-4.94, 1.76, 22.88], [-3.79, 5.22, 22.92], [-9.77, 0.46, 22.82], [-10.94, 3.88, 22.82], [-2.62, 0.71, 22.55], [-1.4, 4.33, 21.97], [-7.86, 2.92, 21.87], [-6.77, 6.26, 21.84], [-0.39, 1.67, 21.74], [-11.63, 6.02, 21.56], [-5.47, 3.83, 21.6], [-4.35, 0.2, 20.86], [-10.12, 2.62, 20.77], [-9.37, 5.19, 20.66], [-3.1, 2.68, 20.81], [-1.92, 6.32, 20.43], [-8.43, 0.8, 20.44], [-7.05, 4.36, 19.77], [-10.91, 0.51, 19.65], [-0.05, 4.04, 19.84], [-5.96, 1.9, 19.96], [-4.45, 4.92, 19.65], [-1.27, 1.62, 19.29]], "relaxed_positions_A": [[-8.0, 2.31, 6.65], [-7.99, 6.92, 7.54], [-6.0, 1.15, 8.26], [-7.99, 0.0, 9.88], [-5.99, 1.15, 10.73], [-7.99, 2.31, 11.55], [-5.99, 1.15, 13.18], [-8.01, 2.27, 13.99], [-8.0, 6.91, 14.92], [-7.98, 2.1, 16.53], [-7.93, 6.74, 17.52], [-6.02, 1.33, 18.12], [-9.99, 5.77, 6.65], [-9.99, 3.46, 7.54], [-8.0, 4.61, 8.26], [-9.99, 3.46, 9.88], [-7.99, 4.61, 10.73], [-9.99, 5.77, 11.55], [-7.99, 4.61, 13.18], [-9.97, 5.74, 14.01], [-9.99, 3.42, 14.88], [-10.02, 5.69, 16.47], [-9.9, 3.35, 17.43], [-8.04, 4.58, 16.37], [-4.0, 2.31, 6.65], [-4.0, 6.92, 7.54], [-2.01, 1.15, 8.26], [-4.0, 0.0, 9.88], [-2.0, 1.15, 10.73], [-4.0, 2.31, 11.55], [-2.0, 1.15, 13.18], [-3.98, 2.3, 13.95], [-4.04, 0.01, 14.87], [-4.05, 2.41, 16.35], [-3.9, 0.24, 17.42], [-2.01, 1.21, 15.85], [-6.0, 5.77, 6.65], [-5.99, 3.46, 7.54], [-4.01, 4.61, 8.26], [-5.99, 3.46, 9.88], [-3.99, 4.61, 10.73], [-5.99, 5.77, 11.55], [-4.0, 4.61, 13.18], [-5.98, 5.81, 13.98], [-5.99, 3.46, 14.63], [-5.87, 5.93, 16.46], [-5.98, 3.52, 17.03], [-4.07, 4.78, 17.76], [-0.0, 2.31, 6.65], [-0.0, 6.92, 7.54], [-10.0, 1.15, 8.26], [-0.0, 0.0, 9.88], [-9.99, 1.15, 10.73], [-11.99, 2.31, 11.55], [-9.99, 1.15, 13.18], [-0.01, 2.33, 13.99], [-11.97, 6.91, 14.65], [-11.85, 2.32, 16.38], [-0.05, 6.78, 17.03], [-10.12, 0.95, 17.93], [-2.0, 5.77, 6.65], [-2.0, 3.46, 7.54], [-0.01, 4.61, 8.26], [-2.0, 3.46, 9.88], [-11.98, 4.61, 10.73], [-2.0, 5.77, 11.55], [0.0, 4.61, 13.18], [-2.04, 5.81, 13.96], [-2.01, 3.53, 14.7], [-2.12, 5.77, 16.38], [-2.08, 3.55, 17.13], [-11.99, 4.44, 17.93], [-2.53, 5.04, 31.76], [-7.99, 6.16, 31.76], [-9.13, 3.07, 31.35], [-3.33, 0.57, 31.6], [-4.08, 3.29, 31.53], [-10.36, 5.48, 31.34], [-11.48, 1.69, 30.85], [-5.6, 6.48, 30.91], [-6.44, 4.03, 30.67], [-0.85, 6.28, 30.33], [-1.78, 2.84, 30.53], [-7.39, 1.35, 30.5], [-8.63, 4.96, 29.7], [-4.93, 1.8, 29.62], [-3.8, 5.3, 29.39], [-9.76, 0.46, 29.39], [-10.95, 3.83, 29.46], [-2.64, 0.82, 29.19], [-1.35, 4.26, 28.54], [-7.85, 2.86, 28.53], [-6.75, 6.24, 28.45], [-0.39, 1.63, 28.33], [-11.62, 5.95, 28.11], [-5.45, 3.77, 28.15], [-4.35, 0.37, 27.56], [-10.14, 2.52, 27.47], [-9.38, 5.1, 27.26], [-3.01, 2.79, 27.21], [-1.95, 6.34, 27.15], [-8.42, 0.82, 27.1], [-7.14, 4.22, 26.47], [-10.84, 0.4, 26.2], [-0.0, 3.9, 26.19], [-6.01, 1.77, 26.17], [-4.83, 5.29, 26.16], [-1.16, 1.45, 25.88], [-2.44, 4.86, 25.23], [-7.92, 6.26, 25.19], [-8.99, 2.89, 25.15], [-3.39, 0.57, 25.05], [-4.16, 3.15, 24.88], [-10.32, 5.33, 24.81], [-11.42, 1.88, 24.22], [-5.63, 6.62, 24.19], [-6.38, 4.04, 24.01], [-0.77, 6.36, 23.91], [-1.86, 2.79, 23.85], [-7.33, 1.41, 23.79], [-8.62, 4.95, 23.13], [-4.91, 1.75, 22.89], [-3.75, 5.25, 22.91], [-9.75, 0.47, 22.83], [-10.93, 3.89, 22.82], [-2.61, 0.73, 22.55], [-1.41, 4.35, 21.98], [-7.82, 2.92, 21.85], [-6.73, 6.26, 21.83], [-0.37, 1.69, 21.74], [-11.6, 6.03, 21.59], [-5.43, 3.85, 21.6], [-4.33, 0.2, 20.86], [-10.11, 2.63, 20.74], [-9.36, 5.21, 20.62], [-3.09, 2.69, 20.79], [-1.88, 6.36, 20.41], [-8.43, 0.79, 20.45], [-7.01, 4.37, 19.78], [-10.92, 0.48, 19.65], [-0.05, 4.1, 19.82], [-5.95, 1.92, 19.96], [-4.38, 4.91, 19.62], [-1.2, 1.67, 19.25]], "largest_force_eV_per_A": 0.025}, "notes_on_the_results": {"warnings": ["The joined cell has rearranged, moving an atom of H in LaH₂ by 2.2 Å, and another search could end elsewhere."]}, "run_times": ["structure search with the learned potential PET-MAD and D3 (144 atoms): 301 s on 16 vCPUs (Intel Xeon).", "r²SCAN+rVV10 relaxation of a slab in our DFT code, 7 runs (72 to 144 atoms): 33 to 429 s each on 16 vCPUs (AMD EPYC).", "r²SCAN+rVV10 single point of a slab in our DFT code, 7 runs (72 to 144 atoms): 61 to 1,027 s each on 16 vCPUs (AMD EPYC, Intel Xeon)."]}